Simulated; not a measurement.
{"material": "amorphous Si₅₀Ge₂₂Ti₂₂Ba₆ oxide", "family": "optical oxide films and glasses", "design": {"base": "Si", "second": "Ge", "second_percent": 22, "third": "Ba", "third_percent": 6, "fourth": "Ti", "fourth_percent": 22}, "nominal_atomic_percent": {"Ba": 2.04, "Ge": 7.48, "O": 65.99, "Si": 17.01, "Ti": 7.48}, "method": "One cell of this glass, which learned potentials quenched from the melt and DFT then relaxed. One cell's values scatter about the glass's. Springs kept the hot anions from pairing. So fast a quench leaves more disorder than a real glass has, and the composition may really crystallise or unmix. VASP then calculated the cells in r²SCAN+rVV10 at one k-point, without spin. A learned potential proposes how the ions follow a strain or a field, and directions in which it slides are pinned. That can leave one cell's modulus a fifth too high. The moduli are Voigt's averages, an upper bound. Neighbours are counted within 1.32 times the cation's usual distance to its three nearest anions, and their means are over the cations. The mean bond length averages each kind of bond's median. The formation energy is from the elements' crystals and molecules, with no correction. The electrons' responses are plain r²SCAN's. The spectrum is of independent electrons on a finer mesh, with the empty bands raised by HSE06's shift. Tauc's line is fitted where α is 30,000 to 200,000 per cm, and no gap is given where it ends well below the cells' lowest transitions. The index is at 633 nm, from ε∞ in a finite field, with that spectrum's dispersion.", "check_against_measurements": {"summary": "Against measurements on dense films and bulk glasses of oxides and oxynitrides, this method's mean error, and its root-mean-square error in a change, were: density 1% low and 5% (45 cases); Young's modulus 18% low and 21% (29 cases); index 1% high and 3% (34 cases); dielectric constant κ 3% low and 37% (76 cases); Tauc gap 13% low and 23% (31 cases, and 1 with no value). Over amorphous materials of all sorts, they were 1% high and 2% for 50 bond lengths, and 1% high and 13% for 53 coordination numbers. No formation energy or thermal conductivity was compared.", "properties": {"density": {"bar": "met", "least_change_taken_as_resolved": "12%"}, "Young's modulus": {"bar": "missed, with an error in a change of 21% (23% among films), against a bar of 11% and 64% for predicting no change", "least_change_taken_as_resolved": "26%"}, "refractive index": {"bar": "missed, with an error in a change of 4.1% among films, against a bar of 3.5% and 19% for predicting no change", "least_change_taken_as_resolved": "7%"}, "dielectric constant κ": {"bar": "missed, with an error in a change of 37% (45% among films), against a bar of 15% and 90% for predicting no change", "least_change_taken_as_resolved": "57%"}, "Tauc gap": {"bar": "missed, with an error in a change of 23%, against a bar of 9% and 39% for predicting no change", "least_change_taken_as_resolved": "26%"}, "mean bond length": {"bar": "missed, with an error in a change of 2.7% among films, against a bar of 2% and 22% for predicting no change", "least_change_taken_as_resolved": "4%"}, "mean coordination number": {"bar": "missed, with an error in a change of 13% (15% among films), against a bar of 10% and 69% for predicting no change", "least_change_taken_as_resolved": "17%"}}}, "atoms_in_the_cell": {"Ba": 2, "Ge": 7, "O": 66, "Si": 17, "Ti": 8}, "density_g_per_cm3": 2.85, "youngs_modulus_gpa": 53.627, "mean_coordination": 4.353, "mean_bond_length_angstrom": 1.822, "formation_energy_ev_per_atom": -2.79, "bulk_modulus_gpa": 29.403, "shear_modulus_gpa": 22.419, "failures": [], "structure_from_the_learned_potential": {"cubic_cell_side_angstrom": 11.627, "positions_angstrom": {"Ba": [[9.937, 7.88, 7.542], [11.313, 8.21, 0.292]], "Ge": [[6.807, 4.186, 2.487], [2.01, 8.127, 7.603], [8.301, 10.626, 1.075], [4.609, 11.272, 7.726], [10.959, 5.119, 1.65], [10.509, 2.406, 3.271], [8.358, 5.181, 0.054]], "O": [[2.504, 3.883, 4.398], [7.13, 6.403, 11.532], [7.625, 3.916, 0.977], [0.693, 7.047, 8.021], [9.72, 10.124, 1.97], [8.208, 6.173, 8.704], [4.505, 1.711, 4.998], [2.607, 11.158, 11.038], [3.444, 7.218, 7.988], [9.047, 1.53, 6.995], [0.984, 5.976, 4.733], [2.386, 4.77, 7.815], [2.039, 3.569, 0.4], [6.362, 2.573, 2.921], [2.147, 0.919, 9.001], [1.735, 1.101, 4.565], [8.952, 4.287, 10.316], [11.552, 0.898, 7.404], [1.689, 9.609, 8.528], [10.56, 5.136, 8.299], [2.093, 8.506, 5.864], [0.563, 10.499, 6.19], [4.988, 7.533, 1.607], [9.714, 6.038, 0.725], [11.252, 8.184, 5.087], [1.63, 5.786, 10.356], [9.991, 1.972, 9.41], [6.47, 7.759, 7.766], [5.881, 0.119, 6.676], [6.884, 0.558, 4.358], [0.59, 3.525, 9.569], [8.084, 3.852, 7.893], [0.897, 5.791, 1.142], [7.302, 9.201, 0.948], [7.937, 5.149, 3.428], [3.698, 2.605, 2.304], [5.104, 5.23, 7.741], [7.44, 9.829, 9.045], [11.028, 2.325, 4.94], [2.036, 1.061, 1.404], [7.449, 5.921, 5.892], [10.788, 4.121, 3.082], [0.591, 10.491, 1.05], [9.758, 8.892, 9.97], [3.086, 11.361, 6.876], [10.848, 3.63, 0.525], [11.184, 1.133, 2.271], [9.648, 11.104, 8.57], [5.631, 8.387, 10.315], [8.872, 3.73, 5.45], [6.708, 2.514, 6.157], [10.596, 11.417, 4.392], [5.334, 5.064, 2.443], [3.727, 1.884, 11.186], [3.486, 5.719, 0.616], [8.691, 11.118, 11.07], [0.935, 9.844, 3.608], [10.939, 6.717, 2.772], [0.346, 0.993, 11.069], [3.134, 6.233, 3.178], [3.5, 5.872, 5.723], [4.664, 0.429, 9.295], [4.864, 9.626, 8.147], [9.896, 6.099, 5.115], [8.815, 2.07, 3.194], [7.402, 0.298, 1.792]], "Si": [[2.517, 5.502, 4.495], [9.08, 4.794, 8.797], [8.892, 10.208, 9.728], [8.208, 2.846, 6.617], [2.037, 5.168, 0.175], [4.233, 6.147, 1.993], [0.863, 9.295, 5.116], [5.956, 1.232, 5.509], [1.345, 0.065, 0.324], [7.414, 1.33, 3.035], [10.07, 0.994, 8.148], [6.11, 8.913, 8.861], [2.936, 2.316, 0.922], [11.212, 6.703, 4.341], [3.305, 0.714, 10.133], [3.61, 5.726, 7.33], [8.552, 5.214, 4.918]], "Ti": [[3.072, 2.224, 4.017], [6.237, 7.904, 0.321], [0.12, 0.754, 5.402], [6.743, 6.021, 7.544], [11.217, 10.949, 2.726], [0.886, 5.14, 8.789], [11.187, 2.594, 10.703], [1.541, 11.283, 7.804]]}}, "structure_relaxed_by_dft": {"cubic_cell_side_angstrom": 11.629, "positions_angstrom": {"Ba": [[9.912, 7.915, 7.478], [11.365, 8.183, 0.26]], "Ge": [[6.8, 4.188, 2.498], [2.027, 8.123, 7.609], [8.272, 10.582, 1.091], [4.62, 11.296, 7.735], [10.953, 5.123, 1.639], [10.49, 2.397, 3.281], [8.328, 5.212, 0.057]], "O": [[2.467, 3.873, 4.453], [7.095, 6.435, 11.537], [7.605, 3.937, 0.978], [0.685, 7.067, 8.024], [9.708, 10.095, 1.978], [8.228, 6.229, 8.694], [4.494, 1.747, 4.996], [2.633, 11.119, 11.093], [3.465, 7.208, 7.986], [9.046, 1.582, 7.038], [0.984, 5.988, 4.764], [2.375, 4.783, 7.761], [1.944, 3.491, 0.333], [6.334, 2.565, 2.892], [2.169, 0.888, 9.047], [1.728, 1.087, 4.564], [8.892, 4.321, 10.311], [11.55, 0.899, 7.424], [1.738, 9.615, 8.543], [10.563, 5.143, 8.307], [2.123, 8.515, 5.869], [0.586, 10.503, 6.215], [4.865, 7.515, 1.525], [9.701, 6.058, 0.726], [11.284, 8.212, 5.07], [1.656, 5.769, 10.327], [10.035, 2.01, 9.444], [6.417, 7.689, 7.76], [5.891, 0.244, 6.737], [6.858, 0.568, 4.367], [0.632, 3.519, 9.525], [8.055, 3.919, 7.884], [0.9, 5.756, 1.109], [7.234, 9.18, 1.006], [7.971, 5.121, 3.426], [3.635, 2.693, 2.305], [5.104, 5.18, 7.731], [7.491, 9.749, 8.988], [11.026, 2.307, 4.947], [2.044, 1.032, 1.438], [7.459, 5.925, 5.882], [10.803, 4.106, 3.064], [0.581, 10.47, 1.071], [9.83, 8.9, 9.94], [3.091, 11.383, 6.886], [10.827, 3.658, 0.482], [11.153, 1.109, 2.279], [9.636, 11.146, 8.598], [5.606, 8.423, 10.287], [8.953, 3.776, 5.487], [6.738, 2.589, 6.085], [10.597, 11.394, 4.412], [5.362, 5.127, 2.518], [3.735, 1.855, 11.224], [3.497, 5.542, 0.622], [8.642, 11.051, 11.075], [0.973, 9.883, 3.619], [10.979, 6.72, 2.758], [0.374, 0.962, 11.084], [3.082, 6.191, 3.149], [3.529, 5.888, 5.698], [4.682, 0.363, 9.346], [4.923, 9.636, 8.048], [9.901, 6.151, 5.094], [8.786, 2.095, 3.232], [7.42, 0.289, 1.803]], "Si": [[2.509, 5.498, 4.505], [9.076, 4.837, 8.806], [8.906, 10.185, 9.718], [8.223, 2.895, 6.617], [2.02, 5.106, 0.137], [4.2, 6.102, 1.979], [0.9, 9.316, 5.122], [5.952, 1.291, 5.51], [1.355, 0.032, 0.354], [7.397, 1.33, 3.036], [10.076, 1.025, 8.18], [6.117, 8.889, 8.82], [2.905, 2.308, 0.928], [11.235, 6.727, 4.334], [3.326, 0.671, 10.179], [3.629, 5.722, 7.31], [8.577, 5.234, 4.915]], "Ti": [[3.045, 2.235, 4.023], [6.165, 7.918, 0.305], [0.119, 0.741, 5.415], [6.752, 5.966, 7.539], [11.204, 10.927, 2.733], [0.891, 5.148, 8.755], [11.275, 2.601, 10.71], [1.554, 11.287, 7.835]]}}, "run_times": ["melt and quench on the learned potential PET-MAD-S 1.6 (with VASP's single points, to correct its pressure), 6 runs (100 atoms): 7,381 to 8,745 s each on 4 vCPUs (AMD EPYC).", "r²SCAN+rVV10 relaxation in VASP, 6 runs (100 atoms): 1,038 to 4,173 s each on 16 vCPUs (AMD EPYC, Intel Xeon).", "r²SCAN response to a field in VASP, 4 runs (100 atoms): 1,150 to 3,427 s each on 16 vCPUs (AMD EPYC, Intel Xeon).", "r²SCAN+rVV10 force constants in VASP, 4 runs (100 atoms): 980 to 1,904 s each on 16 vCPUs (AMD EPYC, Intel Xeon).", "r²SCAN+rVV10 elastic constants in VASP, 5 runs (100 atoms): 1,696 to 2,998 s each on 16 vCPUs (AMD EPYC, Intel Xeon).", "HSE06 levels in VASP, 4 runs (100 atoms): 213 to 247 s each on 16 vCPUs (AMD EPYC, Intel Xeon).", "r²SCAN optical spectrum in VASP, 4 runs (100 atoms): 583 to 1,034 s each on 16 vCPUs (AMD EPYC, Intel Xeon).", "r²SCAN response to a field in VASP (again, by damped steps, as the Born charges had missed their sum rule), 3 runs (100 atoms): 2,208 to 2,830 s each on 16 vCPUs (AMD EPYC, Intel Xeon).", "r²SCAN+rVV10 elastic constants in VASP, with no result: 2,556 s on 16 vCPUs (Intel Xeon)."]}